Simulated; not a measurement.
{"material": "amorphous Al₆₀Ti₄₀ oxide", "family": "amorphous high-κ oxides", "design": {"base": "Al", "second": "Ti", "second_percent": 40, "third": null, "third_percent": 0, "fourth": null, "fourth_percent": 0, "nitrogen": 0}, "nominal_atomic_percent": {"Al": 22.22, "O": 62.96, "Ti": 14.81}, "method": "One cell of this glass, which learned potentials quenched from the melt and DFT then relaxed. One cell's values scatter about the glass's. Springs kept the hot anions from pairing. So fast a quench leaves more disorder than a real glass has, and the composition may really crystallise or unmix. VASP then calculated the cells in r²SCAN+rVV10 at one k-point, without spin. A learned potential proposes how the ions follow a strain or a field, and directions in which it slides are pinned. That can leave one cell's modulus a fifth too high. The moduli are Voigt's averages, an upper bound. Neighbours are counted within 1.32 times the cation's usual distance to its three nearest anions, and their means are over the cations. The mean bond length averages each kind of bond's median. The formation energy is from the elements' crystals and molecules, with no correction. The electrons' responses are plain r²SCAN's. The spectrum is of independent electrons on a finer mesh, with the empty bands raised by HSE06's shift. Tauc's line is fitted where α is 30,000 to 200,000 per cm, and no gap is given where it ends well below the cells' lowest transitions. The index is at 633 nm, from ε∞ in a finite field, with that spectrum's dispersion.", "check_against_measurements": {"summary": "Against measurements on dense films and bulk glasses of oxides and oxynitrides, this method's mean error, and its root-mean-square error in a change, were: density 1% low and 5% (45 cases); Young's modulus 18% low and 21% (29 cases); index 1% high and 3% (34 cases); dielectric constant κ 3% low and 37% (76 cases); Tauc gap 13% low and 23% (31 cases, and 1 with no value). Over amorphous materials of all sorts, they were 1% high and 2% for 50 bond lengths, and 1% high and 13% for 53 coordination numbers. No formation energy or thermal conductivity was compared.", "properties": {"density": {"bar": "met", "least_change_taken_as_resolved": "12%"}, "Young's modulus": {"bar": "missed, with an error in a change of 21% (23% among films), against a bar of 11% and 64% for predicting no change", "least_change_taken_as_resolved": "26%"}, "refractive index": {"bar": "missed, with an error in a change of 4.1% among films, against a bar of 3.5% and 19% for predicting no change", "least_change_taken_as_resolved": "7%"}, "dielectric constant κ": {"bar": "missed, with an error in a change of 37% (45% among films), against a bar of 15% and 90% for predicting no change", "least_change_taken_as_resolved": "57%"}, "Tauc gap": {"bar": "missed, with an error in a change of 23%, against a bar of 9% and 39% for predicting no change", "least_change_taken_as_resolved": "26%"}, "mean bond length": {"bar": "missed, with an error in a change of 2.7% among films, against a bar of 2% and 22% for predicting no change", "least_change_taken_as_resolved": "4%"}, "mean coordination number": {"bar": "missed, with an error in a change of 13% (15% among films), against a bar of 10% and 69% for predicting no change", "least_change_taken_as_resolved": "17%"}}}, "atoms_in_the_cell": {"Al": 22, "O": 63, "Ti": 15}, "density_g_per_cm3": 3.457, "youngs_modulus_gpa": 159.205, "mean_coordination": 5.0, "mean_bond_length_angstrom": 1.883, "formation_energy_ev_per_atom": -3.229, "static_dielectric_constant": 14.047, "refractive_index": 1.976, "tauc_gap_ev": 4.298, "bulk_modulus_gpa": 127.889, "shear_modulus_gpa": 61.587, "electronic_dielectric_constant": 3.752, "hse06_gap_between_levels_at_gamma_ev": 4.121, "failures": [], "structure_from_the_learned_potential": {"cubic_cell_side_angstrom": 10.379, "positions_angstrom": {"Al": [[7.15, 9.775, 8.518], [6.559, 4.373, 10.09], [8.523, 4.114, 4.062], [0.909, 5.531, 5.338], [9.297, 7.603, 7.064], [1.604, 8.827, 6.111], [9.149, 1.793, 6.126], [2.513, 6.899, 8.04], [2.606, 9.564, 3.172], [9.985, 9.802, 3.95], [2.87, 0.687, 7.988], [4.814, 2.853, 7.958], [1.061, 2.854, 7.835], [7.336, 6.463, 1.953], [5.371, 0.921, 3.521], [9.95, 3.861, 10.322], [4.578, 8.763, 6.894], [4.089, 1.104, 10.336], [2.957, 2.23, 2.655], [8.598, 7.163, 4.462], [6.427, 2.898, 5.785], [7.973, 2.507, 8.801]], "O": [[8.613, 8.721, 8.499], [10.369, 9.885, 10.0], [2.046, 2.422, 4.395], [2.688, 5.121, 4.75], [5.827, 9.575, 3.25], [3.574, 7.795, 0.292], [6.23, 6.033, 9.513], [6.856, 2.559, 0.009], [4.584, 1.214, 8.641], [0.756, 7.603, 0.876], [3.054, 9.706, 6.807], [9.783, 6.598, 8.535], [1.387, 9.425, 4.446], [4.735, 3.448, 6.217], [6.21, 8.973, 9.769], [6.23, 2.184, 2.568], [6.022, 9.64, 7.219], [4.97, 8.15, 5.321], [0.024, 9.072, 6.847], [4.215, 7.552, 8.1], [8.34, 0.335, 6.683], [8.388, 4.159, 9.476], [4.118, 3.266, 3.506], [4.737, 3.88, 9.439], [10.331, 5.011, 1.177], [8.241, 10.11, 4.188], [8.804, 2.851, 2.823], [1.895, 7.069, 6.374], [9.552, 2.149, 0.416], [8.125, 0.741, 9.05], [1.517, 8.101, 8.874], [10.031, 0.506, 2.526], [4.771, 5.868, 3.329], [2.92, 5.1, 1.449], [1.104, 6.3, 3.488], [1.068, 0.92, 7.856], [9.593, 2.38, 7.753], [4.988, 0.174, 1.074], [5.933, 7.554, 1.423], [1.283, 2.311, 2.021], [7.002, 7.223, 3.604], [6.035, 1.208, 5.139], [3.484, 2.451, 0.889], [9.712, 6.39, 5.716], [8.62, 7.135, 0.867], [8.683, 5.708, 3.192], [6.656, 4.255, 4.369], [6.63, 2.808, 7.629], [10.339, 4.067, 4.393], [6.606, 4.85, 1.485], [1.311, 4.151, 6.573], [1.852, 9.941, 1.636], [7.952, 8.089, 5.91], [1.166, 3.456, 9.529], [2.727, 0.099, 9.708], [3.615, 0.655, 3.311], [9.641, 8.123, 3.404], [3.342, 7.944, 3.071], [10.234, 1.161, 4.925], [2.872, 2.486, 7.47], [7.759, 0.105, 1.357], [8.199, 3.049, 5.505], [2.707, 5.488, 9.018]], "Ti": [[9.823, 0.057, 8.241], [2.91, 6.039, 3.027], [5.253, 7.752, 3.637], [6.302, 9.441, 1.322], [9.761, 7.75, 9.848], [7.182, 9.842, 5.507], [0.442, 0.823, 1.03], [7.77, 1.905, 1.483], [0.227, 2.429, 3.601], [10.232, 6.529, 2.118], [5.209, 7.405, 9.821], [2.132, 8.78, 0.072], [2.952, 4.212, 10.206], [5.591, 4.132, 2.971], [2.921, 3.496, 5.579]]}}, "structure_relaxed_by_dft": {"cubic_cell_side_angstrom": 10.367, "positions_angstrom": {"Al": [[7.119, 9.747, 8.533], [6.55, 4.354, 10.08], [8.516, 4.121, 4.054], [0.913, 5.528, 5.326], [9.278, 7.598, 7.049], [1.61, 8.819, 6.106], [9.175, 1.838, 6.114], [2.523, 6.884, 8.024], [2.607, 9.552, 3.17], [9.979, 9.809, 3.924], [2.861, 0.686, 7.988], [4.806, 2.839, 7.951], [1.073, 2.861, 7.828], [7.314, 6.446, 1.955], [5.36, 0.916, 3.537], [9.942, 3.847, 10.317], [4.586, 8.743, 6.894], [4.078, 1.1, 10.338], [2.953, 2.234, 2.661], [8.591, 7.169, 4.45], [6.43, 2.918, 5.79], [7.972, 2.497, 8.802]], "O": [[8.584, 8.709, 8.463], [10.342, 9.865, 9.977], [2.029, 2.433, 4.373], [2.688, 5.123, 4.743], [5.806, 9.555, 3.289], [3.554, 7.786, 0.304], [6.218, 6.015, 9.514], [6.848, 2.535, 0.018], [4.58, 1.192, 8.642], [0.728, 7.602, 0.855], [3.062, 9.693, 6.805], [9.765, 6.597, 8.525], [1.384, 9.424, 4.445], [4.738, 3.459, 6.217], [6.189, 8.947, 9.773], [6.212, 2.16, 2.564], [6.042, 9.616, 7.188], [4.909, 8.054, 5.346], [0.031, 9.057, 6.846], [4.222, 7.537, 8.102], [8.379, 0.364, 6.648], [8.376, 4.153, 9.487], [4.114, 3.249, 3.545], [4.739, 3.869, 9.434], [10.324, 5.004, 1.173], [8.236, 10.137, 4.148], [8.78, 2.853, 2.816], [1.895, 7.061, 6.359], [9.529, 2.136, 0.395], [8.11, 0.729, 9.018], [1.543, 8.107, 8.837], [10.016, 0.532, 2.502], [4.762, 5.842, 3.325], [2.934, 5.089, 1.441], [1.111, 6.29, 3.465], [1.06, 0.926, 7.831], [9.588, 2.401, 7.753], [4.943, 0.132, 1.082], [5.901, 7.521, 1.436], [1.288, 2.31, 1.992], [7.0, 7.218, 3.6], [6.043, 1.226, 5.145], [3.516, 2.461, 0.914], [9.701, 6.39, 5.701], [8.586, 7.14, 0.87], [8.675, 5.708, 3.174], [6.645, 4.255, 4.353], [6.625, 2.798, 7.633], [10.328, 4.069, 4.372], [6.595, 4.833, 1.488], [1.324, 4.146, 6.56], [1.824, 9.915, 1.647], [7.961, 8.115, 5.881], [1.17, 3.432, 9.532], [2.674, 0.144, 9.722], [3.605, 0.657, 3.314], [9.64, 8.125, 3.392], [3.346, 7.938, 3.069], [10.226, 1.176, 4.902], [2.881, 2.481, 7.472], [7.736, 0.068, 1.331], [8.199, 3.085, 5.517], [2.692, 5.479, 9.011]], "Ti": [[9.804, 0.057, 8.204], [2.911, 6.044, 3.011], [5.242, 7.716, 3.667], [6.268, 9.408, 1.353], [9.713, 7.747, 9.842], [7.209, 9.88, 5.498], [0.465, 0.811, 0.997], [7.774, 1.873, 1.478], [0.226, 2.427, 3.565], [10.212, 6.525, 2.112], [5.191, 7.384, 9.828], [2.113, 8.765, 0.057], [2.955, 4.197, 10.193], [5.58, 4.099, 2.958], [2.933, 3.499, 5.557]]}}, "run_times": ["melt and quench on the learned potential PET-MAD-S 1.6 (with VASP's single points, to correct its pressure), 5 runs (97 to 100 atoms): 3,402 to 8,258 s each on 4 vCPUs (Intel Xeon).", "r²SCAN+rVV10 relaxation in VASP, 6 runs (97 to 100 atoms): 310 to 2,260 s each on 16 vCPUs (AMD EPYC, Intel Xeon).", "r²SCAN response to a field in VASP, 4 runs (97 to 100 atoms): 767 to 1,283 s each on 16 vCPUs (AMD EPYC, Intel Xeon).", "r²SCAN+rVV10 force constants in VASP, 4 runs (97 to 100 atoms): 513 to 763 s each on 16 vCPUs (AMD EPYC, Intel Xeon).", "r²SCAN+rVV10 elastic constants in VASP, 6 runs (97 to 100 atoms): 573 to 1,900 s each on 16 vCPUs (AMD EPYC).", "HSE06 levels in VASP, 4 runs (97 to 100 atoms): 91 to 182 s each on 16 vCPUs (AMD EPYC, Intel Xeon).", "r²SCAN optical spectrum in VASP, 4 runs (97 to 100 atoms): 309 to 646 s each on 16 vCPUs (AMD EPYC, Intel Xeon).", "melt and quench on the learned potential PET-MAD-S 1.6 (97 atoms): 8,110 s on 4 vCPUs (AMD EPYC)."]}